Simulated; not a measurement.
{"formula": "MgNiO2", "space_group": "I4_1/amd", "property": "relaxed structure and formation energy", "method": {"name": "r²SCAN+U (U = 2.4 eV on Ni)", "program": "dft", "known_error": "On oxides and halides with a U in our tests, it missed measured formation enthalpies by 0.03 eV per atom and volumes by 1% on average. Its competing phases and elements may have used any of our builds. Put on one zero, their energies agreed within 0.13 meV per atom in nine of ten, but about one magnetic run in fifty ended in another state."}, "notes": ["A learned potential took the relaxation's first steps, and DFT finished it. No distortion of lower symmetry was looked for, except any that an order of spins or orbitals brings, so the crystal may be unstable against one.", "The hull is built from a list of measured and predicted phases of these elements, in the same method. Most of those were relaxed by a learned potential and then loosely by DFT, which in a few left the potential's cell as it was.", "The energies of the metals with a U, and of O₂, F₂ and Cl₂, each have a shift that is fitted to measured formation enthalpies.", "The formation energy is relative to hcp Mg, Ni's fitted energy and O₂'s fitted energy.", "Its gap is called direct or indirect in the zone of the magnetic cell, which is twice as large as the crystal's primitive cell and folds its bands.", "In our tests on oxides of divalent Mn or Ni, the gap in r²SCAN with a U was mostly too narrow, by up to 1.8 eV.", "r²SCAN+U can choose the wrong magnetic order, or give one to a crystal that really has none."], "structure": {"origin_choice": 2, "cell": {"a": 4.191, "c": 8.371}, "sites": [["Mg", "4a", 0, 0.75, 0.125], ["Ni", "4b", 0, 0.25, 0.375], ["O", "8e", 0, 0.25, 0.1244]], "relaxed_in": "r²SCAN+U (U = 2.4 eV on Ni)", "before_relaxation": {"source": "a calculated one from the Alexandria database", "space_group": "I4_1/amd", "origin_choice": 2, "cell": {"a": 4.238, "c": 8.456}, "sites": [["Mg", "4a", 0, 0.75, 0.125], ["Ni", "4b", 0, 0.25, 0.375], ["O", "8e", 0, 0.25, 0.1245]]}}, "values": {"formation_energy_eV_per_atom": -2.155, "energy_above_hull_meV_per_atom": 0, "band_gap_eV": 3.85, "gap_is_direct": false, "least_direct_gap_eV": 4.05, "density_g_per_cm3": 5.19, "volume_Å3_per_atom": 9.19, "magnetic_order": "antiferromagnetic", "kind_of_order_is_decided_in_this_method": true, "net_moment_μB_per_formula_unit": 0.0, "dimensions_of_bonding": 3, "is_polar": false, "nearest_neighbours_Å": {"Mg–O": 2.09, "Ni–O": 2.1}, "neighbours": {"Mg": "6 O (2 at 2.09 and 4 at 2.10 Å) [MgO₆ octahedron]", "Ni": "6 O at 2.10 Å [NiO₆ octahedron]", "O": "3 Mg (1 at 2.09 and 2 at 2.10 Å) and 3 Ni at 2.10 Å"}, "shortest_distances_of_other_pairs_Å": {"Mg–Mg": 2.96, "Mg–Ni": 2.96, "Ni–Ni": 2.96}, "lowest_mixture_of_other_formulas": [{"formula": "MgNi3O4", "space_group": "Pm-3m", "share_of_atoms": 0.5, "formation_energy_eV_per_atom": -1.7, "structure_is_from": "our own calculations"}, {"formula": "Mg3NiO4", "space_group": "Pm-3m", "share_of_atoms": 0.5, "formation_energy_eV_per_atom": -2.607, "structure_is_from": "the Materials Project"}], "energy_above_that_mixture_meV_per_atom": -1}, "notes_on_the_results": {"notes": ["Through its 6 O, Mg shares edges with 4 Mg and 8 Ni, and corners with 4 Mg (Mg–O–Mg 180°) and 2 Ni. Through its 6 O, Ni shares edges with 8 Mg and 4 Ni, and corners with 2 Mg and 4 Ni (Ni–O–Ni 180°).", "Another structure of this formula, one built by analogy with a form of MgCoO₂, in space group P2_1/m, lies 10 meV per atom above the crystal.", "Occupations of the d shells' natural orbitals, out of 1 for each spin, with U = 2.4 eV on Ni: Ni, majority 1.00 × 4, 0.99 and minority 1.00 × 3, 0.17, 0.15."]}, "run_times": {"relaxation_and_ground_state": ["The learned potential PET-OMat, first guess at the structure, which DFT may not use (8 atoms): 7 s on 4 vCPUs (Intel Xeon).", "r²SCAN+U single point, 9 runs: from 4 s (8 atoms, 128 k-points, light settings) to 10 s (8 atoms, 600 k-points, spin-polarised) on 4 vCPUs (AMD EPYC), summing to 68 s.", "r²SCAN+U single point (16 atoms, 300 k-points, spin-polarised): 12 s on 16 vCPUs (AMD EPYC).", "r²SCAN+U relaxation (8 atoms, 128 k-points, spin-polarised, 6 steps): 10 s on 4 vCPUs (AMD EPYC).", "r²SCAN+U relaxation (16 atoms, 300 k-points, spin-polarised, 5 steps): 19 s on 16 vCPUs (Intel Xeon).", "r²SCAN+U single point with band energies, 5 runs (16 atoms, 300 k-points, spin-polarised): from 8 s (bands at 20 k-points) to 18 s (bands at 121 k-points) on 16 vCPUs (AMD EPYC), summing to 64 s.", "Together these used 31 vCPU-minutes."]}}